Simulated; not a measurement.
{"formula": "KNO2", "space_group": "Cm", "property": "refractive index and optical absorption", "method": {"name": "r²SCAN by independent particles, moved to HSE06's gap, without excitons, local fields, phonons or spin–orbit coupling", "program": "dft", "known_error": "In our tests on 54 crystals with direct gaps over 1.2 eV, it missed the refractive index measured below the gap by 3% on average, while Abbe numbers were about a quarter too high, and absorption near the edge was often only half the measured."}, "notes": ["Local fields, which are strong in a molecule or a molecular ion, would lower the index most along its bonds, and can halve the birefringence.", "The nitrite ion also absorbs light near 3.5 eV, by an excitation within the ion, which a band gap leaves out (in water at 354 nm: Holliman et al., 2017, Sci. Rep. 7, 11105).", "Coordinates of k are in the reciprocal axes of the conventional cell.", "The remaining notes are on the crystal's structure and ground state.", "The gap in r²SCAN is typically 20 to 30% too narrow, by our tests."], "structure": {"cell": {"a": 6.912, "b": 5.713, "c": 4.098, "beta": 116.6}, "sites": [["K", "2a", 0, 0, 0], ["N", "2a", 0.479, 0, 0.4173], ["O", "4b", 0.0757, 0.3143, 0.566]], "relaxed_in": "r²SCAN", "starting_structure": "a calculated one from the Materials Project"}, "values": {"refractive_index_at_long_wavelengths": 1.48, "electronic_permittivity": 2.2, "refractive_index_at_589_nm": 1.5, "refractive_index_at_589_nm_by_polarisation": {"at 29° from c": 1.36, "at 56° from a": 1.43, "along b": 1.7}, "birefringence_at_long_wavelengths": 0.313, "birefringence_at_589_nm": 0.337, "abbe_number": 42, "onset_of_direct_absorption_at_1_per_μm_eV": 4.7, "onset_above_band_gap_eV": 0.16, "onset_of_direct_absorption_at_10_per_μm_eV": 6.72, "direct_absorption_at_589_nm_per_μm": 0, "efficiency_of_an_ideal_solar_cell_0.5_μm_thick_by_direct_absorption_percent": 0.0}, "measured": ["Measured on KNO2 (R-3m): refractive index 1.4 (at 589 nm, along c).", "Measured on KNO2 (R-3m): refractive index 1.466 (at 589 nm, in the basal plane)."], "ground_state": {"method": "r²SCAN", "program": "dft", "energy_above_hull_meV_per_atom": 16, "magnetic_order": "none"}, "notes_on_the_results": {"notes": ["Every transition is moved up by 1.56 eV, which makes the least direct gap 4.58 eV, as in HSE06. The band gap in HSE06 is 4.54 eV, and without phonons nothing is absorbed between the two.", "The transition across r²SCAN's least direct gap, at the zone-boundary point k = (0, 0, 0.5), is weak: its Kane energy 2|p|²/m is 0.02 eV, as a mean over polarisations. The first transition at that point whose mean Kane energy is 1 eV or more lies 2.33 eV higher.", "Some polarisation reaches 1 per μm at 4.60 eV, and at 4.82 eV all of them do, a spread of 0.22 eV. The first polarisation lies at 25° from c and the last at 50° from a, 88° apart.", "Up to 12 eV, the mean ε₂, smoothed, has 6 peaks, of which the lowest in energy and the most prominent are 0.21 at 4.9 eV, 8.6 at 6.9 eV, 0.88 at 9.8 eV and 2.2 at 11.2 eV.", "The onsets share the error of HSE06's gap. In our tests on crystals other than halides to which it gave 4 to 6 eV, HSE06 missed 14 measured band gaps by 0.4 eV on average, nearly always too narrow, and 28 edges of absorption by as much, either way."]}, "run_times": {"this_property": ["HSE06 single point with band energies (4 atoms, 150 k-points, bands at 5 k-points): 11 s on 16 vCPUs (AMD EPYC).", "r²SCAN single point with independent-particle optics, 2 runs (4 atoms, 245 k-points): 7 s (1 k-point for the optics, 8 empty bands) and 45 s (16 empty bands) on 4 vCPUs (AMD EPYC).", "Together these used 6.4 vCPU-minutes."]}}